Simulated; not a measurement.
{"formula": "La6Co2Zn", "space_group": "Immm", "property": "electric field gradients and quadrupole couplings", "method": {"name": "r²SCAN", "program": "dft", "known_error": "In our tests on 74 crystals, none a known magnet or with a U, 83 quadrupole couplings lay typically 10% from the measured ones, but small ones can be far off, and in four salts with nearly degenerate d orbitals Fe's Mössbauer splittings were mostly 1.6 to 3 times too large."}, "notes": ["The gradients are for atoms at rest. Vzz is the tensor's principal value of largest size. A coupling is the size of eQVzz/h, for the isotope's tabulated quadrupole moment Q (Stone, IAEA, INDC(NDS)-0833, 2021). A site's number counts its element's sites in the structure's order.", "The gradients are those of the magnetic state, whose order, uneven filling of the orbitals or slight distortion can give a site a gradient or an asymmetry that the structure's symmetry forbids. Where it makes a site's atoms differ, the largest is given. An NQR line leaves out the hyperfine field of that order, which would split it.", "The remaining notes are on the crystal's structure and ground state.", "r²SCAN puts the magnetic metals Cr, Fe and Co too low in energy beside many of their compounds, so one that has been made can seem unstable, most of all where that element is among its competing phases."], "caution": "The crystal's structure or ground state is in some doubt; see the notes after the results.", "structure": {"cell": {"a": 9.417, "b": 10.206, "c": 10.456}, "sites": [["La", "8l", 0, 0.2981, 0.2156], ["La", "8m", 0.19, 0, 0.167], ["La", "8n", 0.3033, 0.3292, 0], ["Co", "4g", 0, 0.1904, 0], ["Co", "4i", 0, 0, 0.352], ["Zn", "2b", 0, 0.5, 0.5], ["Zn", "2d", 0.5, 0, 0.5]], "relaxed_in": "r²SCAN", "starting_structure": "a calculated one from the Alexandria database"}, "values": {"sites": {"La1": {"Vzz_1e21_V_per_m2": -10.9, "asymmetry": 0.05, "isotope": "139La", "quadrupole_coupling_size_MHz": 54.3, "highest_NQR_line_MHz": 11.6}, "La2": {"Vzz_1e21_V_per_m2": 3.97, "asymmetry": 0.1, "isotope": "139La", "quadrupole_coupling_size_MHz": 19.8, "highest_NQR_line_MHz": 4.23}, "La3": {"Vzz_1e21_V_per_m2": -7.97, "asymmetry": 0.14, "isotope": "139La", "quadrupole_coupling_size_MHz": 39.7, "highest_NQR_line_MHz": 8.49}, "Co1": {"Vzz_1e21_V_per_m2": -9.53, "asymmetry": 0.8, "Vzz_axis": "along a", "isotope": "59Co", "quadrupole_coupling_size_MHz": 96.8, "highest_NQR_line_MHz": 19.3}, "Co2": {"Vzz_1e21_V_per_m2": -5.77, "asymmetry": 0.38, "Vzz_axis": "along b", "isotope": "59Co", "quadrupole_coupling_size_MHz": 58.6, "highest_NQR_line_MHz": 12.4}, "Zn1": {"Vzz_1e21_V_per_m2": 2.03, "asymmetry": 0.07, "isotope": "67Zn", "quadrupole_coupling_size_MHz": 5.98, "highest_NQR_line_MHz": 1.79}, "Zn2": {"Vzz_1e21_V_per_m2": -3.82, "asymmetry": 0.26, "isotope": "67Zn", "quadrupole_coupling_size_MHz": 11.3, "highest_NQR_line_MHz": 3.34}}}, "ground_state": {"method": "r²SCAN", "program": "dft", "energy_above_hull_meV_per_atom": 36, "magnetic_order": "antiferromagnetic", "kind_of_order_is_decided_in_this_method": false}, "notes_on_the_results": {"notes": ["By Löwdin's projections, Co1's d orbitals hold 7.96 electrons, and dxy + dx²−y² − (dxz + dyz)/2 − dz² is −0.09, with z along the axis of Vzz; Co2's d orbitals hold 7.97 electrons, and dxy + dx²−y² − (dxz + dyz)/2 − dz² is 0.00, with z along the axis of Vzz. These counts move charge from anions to cations, so they compare only between sites with like neighbours, and to about 0.03 electron. A positive imbalance makes Vzz more positive, but uneven p orbitals, which aren't counted, often outweigh it.", "At La1, La2, La3, Zn1 and Zn2, a coarser mesh of k-points may change the gradient by up to a quarter, or by 0.04 × 10²¹ V/m² where it is small.", "The remaining notes are on the crystal's structure and ground state.", "The magnetic order is undecided, since the lowest states are too close to rank with confidence. DFT often gives a metal weak moments that the real one lacks, so this one's may not be real."]}, "run_times": {"this_property": ["r²SCAN single point with electric field gradients, 2 runs (36 atoms, spin-polarised): 4.1 min (54 k-points) and 12 min (120 k-points) on 16 vCPUs (AMD EPYC).", "r²SCAN single point (36 atoms, 96 k-points, spin-polarised): 4.4 min on 32 vCPUs (AMD EPYC).", "Together these used 6.6 vCPU-hours."]}}